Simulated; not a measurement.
{"material": "amorphous La₂₉Hf₂₆Al₂₄Zr₂₁ oxynitride with 6% N", "nominal_atomic_percent": {"Al": 8.94, "Hf": 9.69, "La": 10.8, "N": 3.76, "O": 58.98, "Zr": 7.82}, "how_its_cells_were_made": "The learned potential PET-MAD-S 1.6 cooled 6 melts of about 101 atoms (starting temperature 4300 to 4500 K) at 95 to 99 K/ps, with its pressure corrected to DFT's, to 45% of their starting temperature, and then to 300 K in a few ps. VASP, in r²SCAN+rVV10 without spin, then relaxed each glass's atoms and volume at 0 K. Springs kept the hot anions from pairing. So fast a quench leaves more disorder than a real glass has, and the composition may really crystallise or unmix.", "cell": "Number 6 of 6. One cell's values scatter about the glass's.", "atoms_in_the_cell": {"Al": 9, "Hf": 10, "La": 11, "N": 4, "O": 60, "Zr": 8}, "structure": {"method": "A learned potential's quench, last relaxed in r²SCAN+rVV10 by our DFT code.", "cubic_cell_side_angstrom": 11.182, "positions_angstrom": {"Al": [[6.39, 5.52, 2.92], [3.71, 5.96, 3.59], [4.08, 0.83, 5.35], [9.22, 9.01, 7.59], [5.6, 4.82, 5.72], [2.03, 7.82, 1.88], [1.04, 1.85, 5.63], [8.9, 2.33, 6.52], [9.51, 6.65, 8.66]], "Hf": [[8.91, 0.21, 1.33], [7.11, 9.53, 10.74], [1.7, 10.65, 0.82], [0.51, 2.94, 0.23], [3.43, 6.9, 7.41], [8.77, 1.88, 9.93], [9.75, 10.92, 5.11], [8.79, 5.48, 0.03], [6.75, 7.24, 8.06], [0.23, 4.54, 6.73]], "La": [[3.18, 3.28, 8.4], [8.66, 6.08, 5.07], [2.95, 2.69, 2.9], [3.3, 10.09, 8.45], [4.79, 8.62, 4.86], [4.77, 6.36, 0.02], [9.86, 2.69, 3.28], [10.47, 9.29, 10.28], [1.09, 6.18, 10.13], [6.83, 11.05, 7.7], [6.65, 4.06, 8.61]], "N": [[8.01, 2.0, 8.07], [7.81, 6.02, 9.43], [8.97, 10.7, 3.27], [7.78, 8.97, 8.9]], "O": [[10.77, 2.07, 9.63], [8.13, 3.64, 10.66], [4.93, 6.17, 8.68], [10.89, 9.25, 4.72], [1.62, 11.09, 6.83], [5.24, 1.55, 4.25], [6.44, 7.19, 3.49], [2.11, 5.35, 7.52], [1.16, 2.63, 7.34], [0.73, 3.54, 2.2], [2.68, 6.55, 0.75], [8.47, 9.93, 6.27], [6.76, 5.71, 6.69], [9.37, 3.98, 6.24], [4.72, 0.12, 6.81], [11.17, 5.97, 5.35], [6.83, 10.73, 1.44], [1.14, 8.61, 0.44], [3.69, 1.24, 9.48], [7.68, 1.97, 2.2], [3.47, 10.59, 4.45], [10.81, 10.63, 1.26], [4.36, 6.06, 5.29], [0.5, 7.12, 2.58], [5.56, 10.39, 9.77], [1.54, 9.55, 2.74], [0.43, 3.37, 4.89], [0.51, 0.55, 4.46], [6.59, 1.69, 10.62], [2.44, 4.83, 3.72], [3.32, 7.6, 3.15], [9.68, 4.87, 3.23], [9.91, 1.93, 0.89], [10.59, 5.29, 8.36], [8.21, 1.43, 5.07], [10.6, 4.63, 0.14], [1.89, 3.91, 10.29], [9.01, 7.81, 3.25], [5.3, 4.16, 10.62], [4.81, 2.09, 1.41], [10.59, 8.07, 8.3], [1.84, 1.46, 1.04], [3.63, 10.36, 0.53], [2.73, 7.82, 8.97], [1.25, 10.84, 9.84], [4.76, 5.15, 2.4], [9.99, 6.98, 10.51], [2.77, 1.97, 5.2], [5.18, 8.35, 7.23], [6.68, 4.55, 4.33], [10.08, 10.58, 8.21], [6.39, 8.05, 0.72], [2.66, 8.49, 6.16], [8.63, 7.32, 7.09], [7.27, 5.15, 1.44], [8.57, 11.12, 10.48], [6.41, 9.94, 3.94], [5.0, 3.66, 6.88], [10.4, 1.34, 6.43], [8.83, 9.13, 0.98]], "Zr": [[1.67, 9.93, 4.98], [7.38, 8.77, 2.53], [0.48, 5.3, 3.49], [4.73, 0.71, 11.05], [0.32, 0.72, 8.26], [6.85, 0.71, 3.57], [6.42, 3.19, 0.8], [10.57, 8.98, 2.65]]}}, "density": {"method": "The volume that VASP's r²SCAN+rVV10 gave after the learned potential's quench.", "known_error": "It was 4% from the measured density (root mean square) in 45 oxide glasses and dense films.", "g_per_cm3": 6.3}, "thermal_conductivity": {"method": "Calculated by the harmonic theory of Allen and Feldman, in r²SCAN+rVV10 without spin, by our plane-wave PAW DFT code. That relaxed the cell's atoms again at its volume, to 0.003 eV/Å, and found its force constants by perturbation theory, at 500 eV and Γ. They were interpolated to 4×4×4 wavevectors, with the long-ranged forces of the Born charges. A mode's diffusivity sums its couplings to the others by the heat flux, and we gave that sum's delta function a Gaussian's standard deviation of 1.1 meV, which is four spacings of the lower half of the modes. The modes have Bose–Einstein statistics, and the structure is frozen at every temperature. Anharmonicity, the long free paths of sound waves, any electrons' heat and a film's interfaces are left out.", "known_error": "It usually reads low, and it failed its check on films. For about 55 bulk oxide glasses at room temperature, it gave a median 0.8 of the measured value, and 0.65 to 1.1 for eight in ten. About a quarter of those were measured as diffusivities, which we multiplied by our own heat capacities. For 19 oxide and nitride films the median was 0.8 too, but that range was 0.5 to 1.6, and it predicted the changes between one laboratory's films no better than assuming none. In–Zn and In–Ga–Zn oxides read 0.45 to 0.75, and no oxide of Hf or Zr could be checked. Other temperatures are nearly unchecked, and the cold values can be much lower still, as Si₃N₄'s was at 100 K.", "at_300_k_w_per_m_k": 0.753, "along_x_y_and_z_at_300_k_w_per_m_k": [0.785, 0.763, 0.712], "by_temperature_w_per_m_k": {"100 K": 0.368, "150 K": 0.511, "200 K": 0.619, "250 K": 0.697, "300 K": 0.753, "400 K": 0.824, "500 K": 0.863, "600 K": 0.887}}, "dielectric_response": {"method": "Perturbation theory in r²SCAN+rVV10 by our DFT code, on a shifted 2×2×2 mesh, with the ions' part from the harmonic modes at Γ. One soft mode can dominate that part in a cell.", "known_error": "These weren't themselves checked against measurements. In 356 oxide cells both constants were a median 2% above those of a method in VASP, whose static constant erred by about 25% against measured oxides. That one was 1.6 to 1.8 times too high for five of nine films with much La or Zr, and only 0.4 to 0.6 of the four highest measured constants, those of Nb₂O₅, SrTa₂O₆, LaLuO₃ and a bismuth borate.", "electronic_dielectric_constant": 4.15, "static_dielectric_constant": 19.1, "mean_born_charges_e": {"Al": 2.86, "Hf": 4.74, "La": 4.12, "N": -3.0, "O": -2.42, "Zr": 4.85}}, "run_times": ["r²SCAN+rVV10 relaxation, perturbation theory with a field and Allen–Feldman sums in our DFT code (102 atoms): 733 s on 16 vCPUs (AMD EPYC)."]}